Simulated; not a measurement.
{"formula": "CeBiBr6", "space_group": "C2/m", "property": "relaxed structure and formation energy", "method": {"name": "r²SCAN+rVV10", "program": "dft", "known_error": "On layered crystals in our tests, it missed measured formation enthalpies by 0.08 eV per atom and volumes by 1.9% on average. Its competing phases and elements may have used any of our builds. Put on one zero, their energies agreed within 0.13 meV per atom in nine of ten, but about one magnetic run in fifty ended in another state."}, "notes": ["A learned potential took the relaxation's first steps, and DFT finished it. No distortion of lower symmetry was looked for, except any that an order of spins or orbitals brings, so the crystal may be unstable against one.", "The values with spin–orbit coupling rest on a further run, with no atom moved and the spins started along c. All the others leave it out. In our tests on four compounds of Pb, formation energies lay 0.12 eV per atom below measured enthalpies on average without the coupling, and 0.03 below with it.", "The hull is built from a list of measured and predicted phases of these elements, in the same method. Most of those were relaxed by a learned potential and then loosely by DFT, which in a few left the potential's cell as it was.", "Without spin–orbit coupling, which lowers free atoms of Tl, Pb, Bi and Po, the cohesive energy is too high.", "A label such as Br1 counts that element's sites, in the structure's order.", "The formation energy is relative to fcc Ce, rhombohedral Bi and solid Br₂.", "Our list of phases has no other structure of this formula, so none was compared.", "r²SCAN leaves the 4f electron of trivalent Ce at the Fermi level, which can make an insulator a metal. A partly filled 4f shell has several states in r²SCAN, and a calculation can end in one that is up to 0.1 eV per atom above the lowest.", "Its gap is called direct or indirect in the zone of the magnetic cell, which is twice as large as the crystal's primitive cell and folds its bands.", "With spin–orbit coupling a gap in r²SCAN+rVV10 is usually too narrow, so it needn't be nearer the real one than the gap without.", "r²SCAN+rVV10 can choose the wrong magnetic order, or give one to a crystal that really has none.", "The moment on Ce is the spin alone, without the orbital moment, which opposes the spin and is usually larger."], "caution": "Some of these results are doubtful; see the notes after them.", "values": {"formation_energy_eV_per_atom": -1.43, "energy_above_hull_meV_per_atom": 69, "cohesive_energy_eV_per_atom": 3.4, "band_gap_eV": 1.08, "gap_is_direct": true, "least_direct_gap_eV": 1.08, "density_g_per_cm3": 4.84, "volume_Å3_per_atom": 35.55, "magnetic_order": "antiferromagnetic", "kind_of_order_is_decided_in_this_method": false, "net_moment_μB_per_formula_unit": 0.0, "formation_energy_with_spin_orbit_eV_per_atom": -1.379, "band_gap_with_spin_orbit_eV": 0.86, "dimensions_of_bonding": 2, "is_polar": false, "nearest_neighbours_Å": {"Bi–Br": 2.85, "Ce–Br": 2.89}, "neighbours": {"Ce": "6 Br (2 at 2.89 and 4 at 2.92 Å) [CeBr₆ octahedron, angles 85 to 95°]", "Bi": "6 Br (2 at 2.85 and 4 at 2.87 Å) [BiBr₆ octahedron]", "Br1": "1 Bi at 2.85 Å and 1 Ce at 2.89 Å", "Br2": "1 Bi at 2.87 Å and 1 Ce at 2.92 Å"}, "lowest_mixture_of_other_formulas": [{"formula": "BiBr3", "space_group": "C2/m", "share_of_atoms": 0.5, "formation_energy_eV_per_atom": -0.814, "structure_is_from": "the Materials Project"}, {"formula": "CeBr3", "space_group": "P6_3/m", "share_of_atoms": 0.5, "formation_energy_eV_per_atom": -2.185, "structure_is_from": "the Materials Project"}], "energy_above_that_mixture_meV_per_atom": 69}, "structure": {"cell": {"a": 7.131, "b": 11.716, "c": 7.125, "beta": 107.14}, "sites": [["Ce", "2a", 0, 0, 0], ["Bi", "2d", 0, 0.5, 0.5], ["Br", "4i", 0.2487, 0, 0.7456], ["Br", "8j", 0.2433, 0.3314, 0.7473]], "relaxed_in": "r²SCAN+rVV10", "before_relaxation": {"source": "a calculated one from the Alexandria database", "space_group": "C2/m", "cell": {"a": 7.208, "b": 13.138, "c": 7.214, "beta": 106.86}, "sites": [["Ce", "2a", 0, 0, 0], ["Bi", "2d", 0, 0.5, 0.5], ["Br", "4i", 0.2478, 0, 0.746], ["Br", "8j", 0.2452, 0.3498, 0.7482]]}}, "notes_on_the_results": {"notes": ["Through its 6 Br, Ce shares edges with 2 Bi, and corners with 2 Bi. Through its 6 Br, Bi shares edges with 2 Ce, and corners with 2 Ce.", "The strongest bonds, judged by their lengths, form layers, and the shortest contact between those is Br–Br at 3.88 Å.", "The magnetic order is undecided, since the states that were compared may fill their orbitals differently.", "Beside the open 4f shell of trivalent Ce, the gap in r²SCAN+rVV10 usually opens at the 4f levels, and one of this size was typically a third of HSE06's in our tests."]}, "run_times": {"relaxation_and_ground_state": ["The learned potential PET-MAD, first guess at the structure, which DFT may not use (8 atoms): 17 s on 4 vCPUs (Intel Xeon).", "r²SCAN+rVV10 single point, 11 runs: from 25 s (8 atoms, 3×3×3 k-mesh, light settings) to 3.7 min (8 atoms, 30 k-points, spin-polarised) on 4 vCPUs (Intel Xeon), summing to 13 min.", "r²SCAN+rVV10 single point, 2 runs (16 atoms, 32 k-points, spin-polarised, light settings): 33 to 45 s each on 16 vCPUs (Intel Xeon).", "r²SCAN+rVV10 relaxation, 3 runs (8 atoms, spin-polarised): from 3.2 min (30 k-points, 11 steps) to 4.5 min (160 k-points, 7 steps) on 16 vCPUs (Intel Xeon), summing to 11 min.", "r²SCAN+rVV10 single point, 3 runs (16 atoms, spin-polarised, light settings): from 8 s (18 k-points) to 8 s (32 k-points) on 16 vCPUs (Intel Xeon), summing to 24 s.", "r²SCAN+rVV10 relaxation (16 atoms, 90 k-points, spin-polarised, 4 steps): 36 s on 16 vCPUs (Intel Xeon).", "r²SCAN+rVV10 single point with band energies, 3 runs (16 atoms, spin-polarised): from 27 s (12 k-points, bands at 13 k-points) to 1.7 min (90 k-points, bands at 34 k-points) on 16 vCPUs (Intel Xeon), summing to 3.4 min.", "r²SCAN+rVV10+SOC single point with band energies, 2 runs (16 atoms, 12 k-points): 48 s (bands at 13 k-points) and 1.7 min (with a search for the band edges over many further k-points) on 16 vCPUs (Intel Xeon).", "Together these used 6.0 vCPU-hours."]}}